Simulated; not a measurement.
{"formula": "CaBiO3", "space_group": "C2/c", "property": "orbital make-up of the electronic states", "method": {"name": "r²SCAN, with Löwdin's projections of the states", "program": "our DFT code", "known_error": "In our tests on 61 crystals, our DFT code and VASP agreed within 0.05 eV on a centre and 1 point on a share nine times in ten, but another choice of orbitals often changes a share by 10 to 60% of itself, and typically moves a centre by 0.1 eV, or by 0.3 for an early metal's d and 0.7 for a metal's p."}, "notes": ["Our DFT code projects the states on free atoms' orbitals, made orthogonal by Löwdin's method, and our own script averages over energy, so counts and shares are approximate.", "A shell's centre is the mean energy of the middle 80% of its filled states, over all its element's atoms, and its marks are the means around their 10% and 90% points. Its count includes its share of the bonds, so a formally empty shell has one too.", "What a shell has below the lowest energy that is counted, as in the 2s bands of N, O and F, is left out, so its count can be short.", "Energies are from the valence-band top, and states are counted down to −12 eV, or −17 for Bi 6s. A shell may have gaps between its marks, so its centre is a mean and needn't be a level. Weight in a distant band can pull a mark far out, and the centre too.", "The shares of the highest filled and the lowest empty state are means over any states that are degenerate with them. Those within 0.3 eV can differ, since a flatter band nearby can outweigh that state.", "The rest of the states lies in shells that aren't named, such as most elements' outer s, or in no orbital, as between the atoms. Most metals' empty p shells aren't projected on, so their neighbours' counts and shares take in part of that weight.", "The empty d shell of Ca is projected on for the shares, and not for the counts.", "The d shell of Ca is wide enough to take in part of the neighbours' states, so its weight in the filled states can be too high.", "These states are calculated without spin–orbit coupling, which would split Bi 6p.", "The remaining notes are on the crystal's structure and ground state.", "The gap in r²SCAN is typically 20 to 30% too narrow, by our tests."], "structure": {"cell": {"a": 10.481, "b": 5.914, "c": 10.019, "beta": 110.29}, "sites": [["Ca", "8f", 0.1439, 0.1821, 0.6238], ["Bi", "4c", 0.25, 0.25, 0], ["Bi", "4e", 0, 0.2913, 0.25], ["O", "8f", 0.0695, 0.2267, 0.0521], ["O", "8f", 0.1572, 0.4344, 0.8097], ["O", "8f", 0.1883, 0.057, 0.3906]], "relaxed_in": "r²SCAN", "starting_structure": "a calculated one from the Alexandria database"}, "values": {"filled_shells": {"Bi 6s": {"electrons_per_atom": 1.4, "centre_eV": -8.73, "lower_mark_eV": -10.5, "upper_mark_eV": -1.4}, "Bi 6p": {"electrons_per_atom": 1.2, "centre_eV": -4.25, "lower_mark_eV": -5.4, "upper_mark_eV": -2.6}, "O 2p": {"electrons_per_atom": 5.1, "centre_eV": -2.51, "lower_mark_eV": -5.1, "upper_mark_eV": -1.2}}, "shares_within_0.3_eV_of_the_valence_band_top_percent": {"O 2p": 74, "Bi 6s": 19, "Ca 3d": 2, "Bi 6p": 2, "the rest": 3}, "shares_within_0.3_eV_of_the_conduction_band_bottom_percent": {"O 2p": 48, "Bi 6s": 27, "Bi 6p": 13, "Ca 3d": 3, "the rest": 8}, "shares_of_the_highest_filled_state_percent": {"O 2p": 74, "Bi 6s": 20, "Ca 3d": 2, "Bi 6p": 2, "the rest": 3}, "shares_of_the_lowest_empty_state_percent": {"O 2p": 45, "Bi 6s": 28, "Bi 6p": 15, "Ca 3d": 4, "the rest": 8}}, "ground_state": {"method": "r²SCAN", "program": "our DFT code", "energy_above_hull_meV_per_atom": 39, "magnetic_order": "none"}, "notes_on_the_results": {"notes": ["The remaining notes are on the crystal's structure and ground state.", "Another structure of this formula, one from OQMD in space group R3, lies 39 meV per atom below the crystal."]}, "run_times": {"this_property": ["Our DFT code, r²SCAN single point with density of states, 2 runs (20 atoms, 5×5×5 k-mesh, 12×12×12 k-mesh for the density of states): 82 to 87 s each on 16 vCPUs (AMD EPYC).", "Of these, the runs added for the analysis of the shells (methods run: r²SCAN) used 23 vCPU-minutes.", "Of these, the runs added for the analysis of the band edges (methods run: r²SCAN) used 22 vCPU-minutes.", "A calculation may also rest on runs that weren't added for it."]}}